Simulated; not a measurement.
{"material": "amorphous SiO₂/largely crystalline HfO₂ with an oxide layer of 50% Be and 50% Cs", "family": "dipole layers between amorphous silica and largely crystalline hafnia", "design": {"dopant": "Cs", "codopant": "Be", "share": 50}, "added_cations_1e14_per_cm2": {"Be": 3.63, "Cs": 3.63}, "method": "Learned potentials made this structure. NEP89 quenched the two films, and PET-MAD relaxed them, and then, with every mass set to 25 u, melted the middle of the stack at 5000 K, held it at 3200 K for 4.5 ps, cooled it to 1400 K in 9 ps and then to 100 K, and relaxed it. r²SCAN at 500 eV (PAW, Γ point, dipole correction) then relaxed it for up to 12 steps, towards 0.12 eV/Å. Atoms tagged 0 stayed where the potentials put them, and those tagged 2 moved as one body. The undoped stacks' and crystalline oxides' values were calculated beforehand in the DFT code, with the same PAW files. A threshold shift is the vacuum step of a blank, which is the same stack with a layer of HfO₂, less this stack's.", "check_against_measurements": "This method missed its check: for six elements, differences between mean shifts were 0.32 V off, where 0.25 was allowed and predicting no change gives 0.44. That supports a large change's direction, and not its size. The other quantities are unchecked. No measured shift was compared for Be. No measured shift was compared for Cs.", "limits": "There is no silicon channel, gate metal or fixed charge, and the layer was put at the interface by hand. The potentials have no explicit long-range electrostatics. PET-MAD's energies favour large dipoles more than r²SCAN's do, so it probably exaggerates differences between layers. The slab's free faces can set its gap. The melt's height is fixed by an assumed volume for each oxide, which the added thickness mostly repeats.", "note": "This is one small glass. Its step scatters from glass to glass by 0.6 to 1.2 V, depending on the layer, so only the mean of many is a prediction. A state's shares are as the DFT code divides it among the atoms, and another division would give other shares.", "zero_of_the_shifts": "The blank only adds HfO₂ to HfO₂, which should shift nothing, yet its vacuum step lies 0.26 ± 0.05 V from that of the stack with no layer, for an unknown cause. So the zero of these shifts is unsure by about that much, and those from the blank were mostly more negative than the measured ones.", "threshold_shift_of_all_cells_V": {"mean": -1.373, "standard_error": 0.101, "cells": 124, "mean_from_the_stack_with_no_layer": -1.105}, "r2SCAN": {"vacuum_step_hafnia_less_silica_eV": 0.786, "slab_gap_eV": 3.303, "highest_filled_state_shares": {"Si": 0.0, "O": 0.95, "Hf": 0.05, "Be": 0.0, "Cs": 0.0}, "lowest_empty_state_shares": {"Si": 0.28, "O": 0.65, "Hf": 0.0, "Be": 0.0, "Cs": 0.07}, "threshold_shift_V": -2.412, "largest_force_left_eV_per_angstrom": 0.088, "dopants": {"Be": {"effective_coordination_number": 3.09, "oxygen_bond_angstrom": 1.552, "share_of_its_oxygens_on_Si": 0.54, "share_of_its_oxygens_on_Hf": 0.54}, "Cs": {"effective_coordination_number": 5.73, "oxygen_bond_angstrom": 3.118, "share_of_its_oxygens_on_Si": 0.58, "share_of_its_oxygens_on_Hf": 0.46}}, "Si_O_Si_bridges": 46, "oxygens_on_one_Si": 5, "O_O_bonds": 0}, "structure_from_the_learned_potentials": {"cell_angstrom": [10.5, 10.5, 29.0], "elements": "Si Si O O Si O O Si O Si Si Si O O O O Si Si O O O O Si O O O O O Si O Si O O O O O Si O Si O Si O O O O O O O O O Si O Si Si Si Si O Si O O O O O Si Si O O O O O O Si O O O O O O Hf O O O O O Hf O O Hf O Hf O O Hf O O O Hf Hf O Hf Hf O O Hf O O O O Hf Hf O Hf Hf Hf O O O O Hf O O O O O O O Hf O Hf Hf O O Hf O O O O Hf Hf Hf O Hf O O Be Be Be Be O Cs Cs Cs Cs O O O O O", "tags": "10011110111001011101001010100101101010011100011111101000111000010011101011221221211222222111112112122221121222212121111222111111212221212121112211111111111111", "positions_angstrom": [[5.942, 3.688, 12.112], [10.06, 7.42, 6.296], [2.42, 7.739, 7.435], [3.461, 7.996, 9.758], [1.158, 1.022, 12.045], [0.73, 3.576, 9.4], [6.803, 4.553, 10.958], [6.4, 3.985, 6.843], [6.373, 10.452, 10.931], [2.848, 0.986, 14.814], [5.767, 1.93, 14.531], [7.18, 6.887, 5.99], [9.618, 8.591, 7.348], [4.15, 2.022, 14.784], [2.889, 2.609, 8.359], [0.503, 9.455, 9.7], [0.439, 3.709, 10.984], [7.946, 4.459, 9.676], [6.654, 5.325, 5.9], [10.42, 5.165, 11.602], [2.307, 5.9, 5.639], [6.117, 7.909, 5.259], [3.371, 4.624, 11.373], [0.992, 3.598, 6.833], [4.146, 4.348, 9.975], [8.722, 7.001, 5.43], [9.654, 7.807, 11.317], [6.251, 1.048, 8.407], [8.091, 9.01, 7.713], [4.57, 4.501, 12.45], [3.432, 8.661, 8.285], [1.997, 0.789, 10.655], [2.079, 1.148, 13.338], [0.709, 1.144, 8.28], [5.632, 2.27, 11.419], [4.889, 4.062, 7.412], [10.034, 6.375, 10.576], [2.571, 5.163, 8.113], [4.986, 8.916, 5.884], [1.71, 8.35, 11.713], [1.53, 0.123, 9.219], [0.089, 10.266, 12.221], [0.806, 8.001, 5.392], [0.138, 6.085, 7.057], [6.625, 2.439, 6.262], [8.541, 1.136, 9.785], [6.334, 3.277, 13.679], [9.007, 3.477, 10.39], [0.09, 2.257, 11.734], [8.732, 5.93, 9.703], [2.288, 7.284, 10.644], [2.778, 10.134, 8.278], [0.286, 8.992, 11.249], [1.266, 2.675, 8.168], [3.678, 4.028, 8.479], [6.469, 0.862, 6.782], [0.98, 6.695, 9.853], [6.57, 1.085, 12.078], [8.156, 2.125, 17.899], [7.447, 4.266, 8.042], [7.717, 10.283, 6.726], [4.834, 8.659, 7.491], [3.55, 8.438, 5.198], [7.206, 0.345, 9.563], [1.484, 5.181, 6.887], [7.299, 7.582, 7.476], [2.04, 3.768, 11.576], [7.67, 9.32, 9.206], [5.965, 0.643, 13.513], [5.354, 0.035, 5.857], [3.049, 6.199, 11.526], [2.321, 7.546, 5.82], [2.732, 9.82, 17.963], [0.262, 2.642, 18.178], [3.642, 4.421, 23.751], [6.087, 7.916, 23.799], [7.773, 0.905, 20.134], [6.407, 6.164, 21.987], [7.524, 0.916, 22.267], [0.11, 6.176, 18.068], [3.686, 6.161, 21.79], [10.299, 7.924, 19.857], [2.545, 8.024, 20.054], [8.94, 9.663, 21.79], [7.524, 4.415, 22.273], [8.894, 7.916, 23.748], [3.64, 0.917, 23.742], [2.275, 7.913, 22.268], [6.082, 0.911, 23.792], [1.327, 4.518, 18.425], [5.403, 9.656, 18.108], [2.803, 2.592, 18.087], [9.256, 9.669, 19.659], [5.04, 4.531, 19.865], [8.888, 0.918, 23.743], [2.626, 6.191, 18.238], [1.302, 7.876, 18.309], [10.188, 6.164, 23.376], [10.281, 4.424, 19.866], [2.275, 4.415, 22.273], [4.94, 9.662, 23.37], [6.406, 2.666, 21.984], [1.16, 9.664, 21.989], [6.537, 4.698, 18.364], [1.683, 4.246, 16.448], [6.086, 4.411, 23.802], [7.87, 6.384, 18.19], [8.934, 2.669, 21.79], [4.937, 6.162, 23.378], [2.272, 0.916, 22.271], [3.685, 2.672, 21.792], [9.236, 6.184, 19.659], [7.527, 7.913, 22.272], [4.071, 2.733, 19.666], [1.156, 6.163, 21.981], [0.183, 9.751, 18.118], [5.349, 6.356, 18.054], [7.79, 7.965, 20.196], [9.242, 2.638, 19.602], [8.892, 4.421, 23.748], [3.688, 9.661, 21.786], [1.155, 2.664, 21.981], [2.537, 0.876, 20.117], [5.091, 7.969, 20.006], [2.551, 4.369, 20.117], [10.335, 0.921, 19.969], [1.322, 0.924, 18.509], [7.893, 9.616, 18.144], [10.187, 9.663, 23.378], [3.952, 6.239, 19.694], [0.837, 7.912, 23.798], [0.831, 0.916, 23.8], [4.937, 2.664, 23.377], [5.064, 0.909, 19.933], [0.835, 4.412, 23.798], [7.787, 4.353, 19.974], [3.644, 7.915, 23.741], [3.944, 9.691, 19.638], [10.186, 2.664, 23.375], [6.565, 7.998, 18.603], [5.649, 2.713, 18.274], [6.56, 0.853, 18.509], [6.411, 9.662, 21.979], [8.934, 6.166, 21.79], [7.367, 2.748, 16.69], [8.884, 1.994, 11.008], [2.628, 9.306, 16.404], [2.188, 2.857, 16.628], [6.661, 1.664, 15.837], [3.695, 6.021, 15.359], [9.401, 0.085, 15.409], [6.185, 7.536, 11.094], [9.613, 5.457, 15.385], [7.218, 4.225, 16.579], [1.811, 1.517, 15.956], [3.233, 9.99, 15.172], [1.727, 8.097, 16.388], [8.064, 1.599, 12.263]]}, "structure_after_r2SCAN": {"cell_angstrom": [10.5, 10.5, 29.0], "elements": "Si Si O O Si O O Si O Si Si Si O O O O Si Si O O O O Si O O O O O Si O Si O O O O O Si O Si O Si O O O O O O O O O Si O Si Si Si Si O Si O O O O O Si Si O O O O O O Si O O O O O O Hf O O O O O Hf O O Hf O Hf O O Hf O O O Hf Hf O Hf Hf O O Hf O O O O Hf Hf O Hf Hf Hf O O O O Hf O O O O O O O Hf O Hf Hf O O Hf O O O O Hf Hf Hf O Hf O O Be Be Be Be O Cs Cs Cs Cs O O O O O", "tags": "10011110111001011101001010100101101010011100011111101000111000010011101011221221211222222111112112122221121222212121111222111111212221212121112211111111111111", "positions_angstrom": [[5.95, 3.864, 11.974], [10.06, 7.42, 6.296], [2.42, 7.739, 7.435], [3.459, 8.03, 9.766], [1.153, 1.158, 11.979], [0.66, 3.613, 9.331], [6.763, 4.766, 10.832], [6.4, 3.985, 6.843], [6.396, 10.544, 10.976], [2.831, 1.612, 14.676], [5.736, 2.37, 14.425], [7.18, 6.887, 5.99], [9.618, 8.591, 7.348], [4.134, 2.614, 14.512], [2.889, 2.609, 8.359], [0.514, 9.49, 9.722], [0.352, 3.791, 10.91], [7.938, 4.573, 9.637], [6.654, 5.325, 5.9], [10.379, 5.252, 11.546], [2.307, 5.9, 5.639], [6.117, 7.909, 5.259], [3.316, 4.664, 11.342], [0.992, 3.598, 6.833], [4.126, 4.373, 9.961], [8.722, 7.001, 5.43], [9.656, 7.889, 11.339], [6.251, 1.048, 8.407], [8.091, 9.01, 7.713], [4.531, 4.54, 12.382], [3.432, 8.661, 8.285], [2.012, 0.856, 10.616], [2.069, 1.521, 13.2], [0.709, 1.144, 8.28], [5.756, 2.416, 11.296], [4.889, 4.062, 7.412], [10.021, 6.479, 10.544], [2.571, 5.163, 8.113], [4.986, 8.916, 5.884], [1.711, 8.394, 11.738], [1.541, 0.143, 9.219], [0.142, 10.366, 12.229], [0.806, 8.001, 5.392], [0.138, 6.085, 7.057], [6.625, 2.439, 6.262], [8.549, 1.185, 9.766], [6.483, 3.56, 13.49], [8.957, 3.57, 10.385], [0.03, 2.319, 11.618], [8.756, 6.026, 9.626], [2.268, 7.34, 10.646], [2.778, 10.134, 8.278], [0.299, 9.072, 11.285], [1.266, 2.675, 8.168], [3.678, 4.028, 8.479], [6.469, 0.862, 6.782], [0.966, 6.79, 9.822], [6.595, 1.232, 12.087], [8.02, 3.07, 17.666], [7.447, 4.266, 8.042], [7.717, 10.283, 6.726], [4.834, 8.659, 7.491], [3.55, 8.438, 5.198], [7.217, 0.38, 9.584], [1.484, 5.181, 6.887], [7.299, 7.582, 7.476], [1.963, 3.841, 11.479], [7.658, 9.347, 9.203], [5.931, 0.973, 13.54], [5.354, 0.035, 5.857], [3.01, 6.237, 11.504], [2.321, 7.546, 5.82], [2.558, 10.628, 17.756], [0.136, 3.496, 17.912], [3.512, 5.306, 23.477], [5.957, 8.8, 23.525], [7.649, 1.773, 19.849], [6.276, 7.048, 21.713], [7.393, 1.8, 21.993], [-0.045, 7.019, 17.798], [3.556, 7.045, 21.516], [10.147, 8.784, 19.586], [2.409, 8.88, 19.797], [8.81, 10.548, 21.516], [7.394, 5.299, 21.999], [8.764, 8.8, 23.474], [3.51, 1.801, 23.468], [2.145, 8.797, 21.994], [5.952, 1.796, 23.518], [1.192, 5.374, 18.159], [5.249, 10.516, 17.841], [2.674, 3.438, 17.818], [9.098, 10.549, 19.402], [4.922, 5.414, 19.572], [8.758, 1.802, 23.469], [2.47, 7.065, 17.954], [1.126, 8.734, 18.094], [10.058, 7.048, 23.102], [10.166, 5.294, 19.604], [2.145, 5.299, 21.999], [4.81, 10.546, 23.096], [6.275, 3.55, 21.71], [1.03, 10.549, 21.715], [6.389, 5.574, 18.066], [1.53, 5.048, 16.158], [5.956, 5.295, 23.528], [7.725, 7.243, 17.882], [8.804, 3.553, 21.516], [4.807, 7.047, 23.104], [2.142, 1.8, 21.997], [3.555, 3.556, 21.518], [9.08, 7.036, 19.385], [7.397, 8.798, 21.998], [3.946, 3.604, 19.397], [1.026, 7.048, 21.707], [0.024, 10.631, 17.884], [5.194, 7.231, 17.755], [7.652, 8.836, 19.906], [9.113, 3.519, 19.353], [8.762, 5.306, 23.474], [3.558, 10.546, 21.512], [1.025, 3.549, 21.707], [2.427, 1.758, 19.859], [4.961, 8.828, 19.736], [2.432, 5.244, 19.826], [10.207, 1.798, 19.733], [1.178, 1.783, 18.3], [7.75, 10.485, 17.862], [10.057, 10.547, 23.104], [3.809, 7.108, 19.418], [0.707, 8.796, 23.524], [0.701, 1.8, 23.526], [4.807, 3.548, 23.103], [4.94, 1.779, 19.649], [0.705, 5.296, 23.524], [7.66, 5.249, 19.68], [3.514, 8.799, 23.467], [3.821, 10.553, 19.392], [10.056, 3.549, 23.101], [6.418, 8.865, 18.329], [5.506, 3.586, 17.995], [6.418, 1.713, 18.225], [6.281, 10.547, 21.705], [8.804, 7.05, 21.516], [7.152, 3.584, 16.484], [8.892, 2.043, 10.998], [2.472, 10.083, 16.256], [2.039, 3.659, 16.377], [6.528, 2.283, 15.807], [3.436, 6.968, 15.169], [9.329, 0.826, 15.279], [6.161, 7.679, 11.381], [9.456, 6.266, 15.2], [6.951, 5.043, 16.225], [1.768, 2.283, 15.695], [3.276, 10.657, 15.103], [1.458, 8.975, 16.134], [8.12, 1.626, 12.268]]}, "run_times": ["melt and quench of 2 cells with the learned potential PET-MAD, 64 runs (158 atoms): 2,095 to 4,221 s each on 4 vCPUs (AMD EPYC, Intel Xeon).", "r²SCAN relaxation, 125 runs (158 atoms): 93 to 1,151 s each on 16 vCPUs (AMD EPYC, Intel Xeon).", "HSE06 single point, 4 runs (158 atoms): 336 to 896 s each on 16 vCPUs (AMD EPYC, Intel Xeon)."]}